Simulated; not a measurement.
{"formula": "K2BaCdBi2", "space_group": "Pmc2_1", "property": "relaxed structure and formation energy", "method": {"name": "r²SCAN+rVV10", "program": "dft"}, "notes": ["A learned potential took the relaxation's first steps, and DFT finished it. No distortion of lower symmetry was looked for, except any that an order of spins or orbitals brings, so the crystal may be unstable against one.", "The hull is built from a list of measured and predicted phases of these elements, in the same method. Most of those were relaxed by a learned potential and then loosely by DFT, which in a few left the potential's cell as it was.", "Without spin–orbit coupling, which lowers free atoms of Tl, Pb, Bi and Po, the cohesive energy is too high.", "A label such as K1 counts that element's sites, in the structure's order.", "The formation energy is relative to bcc K, bcc Ba, hcp Cd and rhombohedral Bi.", "Our list of phases has no other structure of this formula, so none was compared.", "Without spin–orbit coupling, the gap in r²SCAN+rVV10 of a compound of Pb, Bi or Po can be far wider than the real one, as it is in PbTe and Bi₂Te₃."], "caution": "Some of these results are doubtful; see the notes after them.", "values": {"formation_energy_eV_per_atom": -0.712, "energy_above_hull_meV_per_atom": 0, "cohesive_energy_eV_per_atom": 2.46, "band_gap_eV": 0.07, "gap_is_direct": false, "least_direct_gap_eV": 0.09, "density_g_per_cm3": 5.59, "volume_Å3_per_atom": 36.93, "magnetic_order": "none", "formation_energy_with_spin_orbit_eV_per_atom": -0.704, "band_gap_with_spin_orbit_eV": 0.0, "states_at_fermi_level_with_spin_orbit_per_eV_per_atom": null, "dimensions_of_bonding": 3, "is_polar": true, "nearest_neighbours_Å": {"Cd–Bi": 3.05, "K–Bi": 3.41, "Ba–Bi": 3.52}, "neighbours": {"K1": "4 Bi (1 at 3.41, 2 at 3.44 and 1 at 3.51 Å), 4 K (2 at 3.81 and 2 at 3.90 Å), 2 Cd at 4.03 Å and 2 Ba at 4.09 and 4.18 Å", "K2": "5 Bi (2 at 3.67, 1 at 3.84 and 2 at 4.08 Å), 4 K (2 at 3.81 and 2 at 3.90 Å) and 2 Cd at 4.03 and 4.15 Å", "Ba": "5 Bi (1 at 3.52, 2 at 3.56 and 2 at 3.63 Å), 4 Cd (2 at 3.66 and 2 at 4.14 Å) and 2 K at 4.09 and 4.18 Å [1 more Bi at 4.25 Å]", "Cd": "4 Bi (2 at 3.05, 1 at 3.14 and 1 at 3.22 Å), 4 Ba (2 at 3.66 and 2 at 4.14 Å) and 4 K (3 at 4.03 and 1 at 4.15 Å)", "Bi1": "2 Cd at 3.05 Å (115° apart), 6 K at 3.41 to 4.08 Å and 1 Ba at 3.52 Å", "Bi2": "2 Cd at 3.14 and 3.22 Å, 3 K (2 at 3.44 and 1 at 3.84 Å) and 4 Ba (2 at 3.56 and 2 at 3.63 Å)"}, "lowest_mixture_of_other_formulas": [{"formula": "KBa2Cd2Bi3", "space_group": "Pnma", "share_of_atoms": 0.667, "formation_energy_eV_per_atom": -0.776, "structure_is_by_analogy": true}, {"formula": "K3Bi", "space_group": "P6_3/mmc", "share_of_atoms": 0.333, "formation_energy_eV_per_atom": -0.507, "structure_is_from": "the Materials Project"}], "energy_above_that_mixture_meV_per_atom": -25}, "structure": {"cell": {"a": 5.136, "b": 10.003, "c": 8.625}, "sites": [["K", "2a", 0, 0.1612, 0], ["K", "2b", 0.5, 0.0758, 0.325], ["Ba", "2a", 0, 0.4519, 0.3477], ["Cd", "2b", 0.5, 0.3231, 0.6936], ["Bi", "2a", 0, 0.1781, 0.6046], ["Bi", "2b", 0.5, 0.3845, 0.0604]], "relaxed_in": "r²SCAN+rVV10", "before_relaxation": {"source": "a calculated one, made by putting other elements into a structure from the Materials Project or the Crystallography Open Database and relaxing it with the learned potential PET-OMat", "space_group": "Pmc2_1", "cell": {"a": 5.227, "b": 10.202, "c": 8.811}, "sites": [["K", "2a", 0, 0.1624, 0], ["K", "2b", 0.5, 0.081, 0.3275], ["Ba", "2a", 0, 0.4526, 0.352], ["Cd", "2b", 0.5, 0.3233, 0.6938], ["Bi", "2a", 0, 0.1789, 0.6077], ["Bi", "2b", 0.5, 0.3856, 0.0631]]}}, "notes_on_the_results": {"notes": ["The values with spin–orbit coupling rest on a further run, with no atom moved. All the others leave it out. Its states at the Fermi level have no value with spin–orbit coupling, since the mesh of k-points doesn't resolve so few.", "With a gap as narrow as this crystal's, r²SCAN+rVV10 can put the wrong valley lowest, as it does in Ge.", "The relaxed crystal is itself among the listed phases, one from Alexandria.", "No moments survive from a start with parallel spins.", "The band gap is indirect, from the zone-boundary point k = (0, 0.5, 0) to Γ. The least direct gap lies at Γ. Here k is in the reciprocal axes of the conventional cell.", "With spin–orbit coupling it has no gap, as the valence and conduction bands touch."], "on_the_method": {"known_error": "On compounds with a large volume per atom in our tests, it missed measured formation enthalpies by 0.06 eV per atom and volumes by 1.7% on average. Its competing phases and elements may have used any of our builds. Put on one zero, their energies agreed within 0.13 meV per atom in nine of ten, but about one magnetic run in fifty ended in another state."}}, "run_times": {"relaxation_and_ground_state": ["r²SCAN+rVV10 single point, 3 runs (12 atoms): from 39 s (72 k-points, light settings) to 52 s (24 k-points, spin-polarised) on 4 vCPUs (Intel Xeon), summing to 2.2 min.", "r²SCAN+rVV10 single point (12 atoms, 72 k-points, spin-polarised, light settings): 13 s on 16 vCPUs (Intel Xeon).", "r²SCAN+rVV10 relaxation, 2 runs (12 atoms): 12 s (224 k-points, 2 steps) and 33 s (90 k-points, 6 steps) on 16 vCPUs.", "r²SCAN+rVV10 single point with band energies, 3 runs (12 atoms, 108 k-points): from 7 s (bands at 15 k-points) to 25 s (bands at 116 k-points) on 16 vCPUs, summing to 44 s.", "r²SCAN+rVV10+SOC single point with band energies, 2 runs (12 atoms, 60 k-points): 43 s (bands at 13 k-points) and 52 s (with a search for the band edges over many further k-points) on 16 vCPUs (Intel Xeon).", "r²SCAN+rVV10+SOC single point with density of states (12 atoms, 54 k-points, 432-point k-mesh for the density of states): 6.8 min on 16 vCPUs (Intel Xeon).", "Together these used 2.8 vCPU-hours."]}}